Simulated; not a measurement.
{"formula": "Sr2Co2O5", "space_group": "P1", "property": "electric field gradients and quadrupole couplings", "method": {"name": "r²SCAN+U (U = 2.3 eV on Co)", "program": "dft", "known_error": "In our tests on 74 crystals, none a known magnet or with a U, 83 quadrupole couplings lay typically 10% from the measured ones, but small ones can be far off, and in four salts with nearly degenerate d orbitals Fe's Mössbauer splittings were mostly 1.6 to 3 times too large."}, "notes": ["The gradients are for atoms at rest. Vzz is the tensor's principal value of largest size. A coupling is the size of eQVzz/h, for the isotope's tabulated quadrupole moment Q (Stone, IAEA, INDC(NDS)-0833, 2021). A site's number counts its element's sites in the structure's order.", "The gradients are those of the magnetic state, whose order, uneven filling of the orbitals or slight distortion can give a site a gradient or an asymmetry that the structure's symmetry forbids. Where it makes a site's atoms differ, the largest is given. An NQR line leaves out the hyperfine field of that order, which would split it.", "The remaining notes are on the crystal's structure and ground state.", "In our tests on oxides, the gap in r²SCAN with a U missed measured ones by 0.5 eV on average, and was about as often too wide as too narrow.", "r²SCAN+U can choose the wrong magnetic order, or give one to a crystal that really has none."], "caution": "Some of these results are doubtful; see the notes after them.", "values": {"sites": {"Sr1": {"Vzz_1e21_V_per_m2": -5.13, "asymmetry": 0.37, "isotope": "87Sr", "quadrupole_coupling_size_MHz": 37.9, "highest_NQR_line_MHz": 6.24}, "Sr2": {"Vzz_1e21_V_per_m2": -5.34, "asymmetry": 0.46, "isotope": "87Sr", "quadrupole_coupling_size_MHz": 39.4, "highest_NQR_line_MHz": 6.45}, "Sr3": {"Vzz_1e21_V_per_m2": -5.1, "asymmetry": 0.53, "isotope": "87Sr", "quadrupole_coupling_size_MHz": 37.6, "highest_NQR_line_MHz": 6.12}, "Sr4": {"Vzz_1e21_V_per_m2": -5.01, "asymmetry": 0.3, "isotope": "87Sr", "quadrupole_coupling_size_MHz": 37.0, "highest_NQR_line_MHz": 6.12}, "Co1": {"Vzz_1e21_V_per_m2": -10.4, "asymmetry": 0.3, "Vzz_axis": "at 87° to its shortest bond (to O)", "isotope": "59Co", "quadrupole_coupling_size_MHz": 106, "highest_NQR_line_MHz": 22.4}, "Co2": {"Vzz_1e21_V_per_m2": -7.04, "asymmetry": 0.98, "isotope": "59Co", "quadrupole_coupling_size_MHz": 71.5, "highest_NQR_line_MHz": 13.7}, "Co3": {"Vzz_1e21_V_per_m2": 9.57, "asymmetry": 0.45, "Vzz_axis": "towards a neighbouring O", "isotope": "59Co", "quadrupole_coupling_size_MHz": 97.2, "highest_NQR_line_MHz": 20.4}, "Co4": {"Vzz_1e21_V_per_m2": 7.27, "asymmetry": 0.91, "Vzz_axis": "at 19° to its shortest bond (to O)", "isotope": "59Co", "quadrupole_coupling_size_MHz": 73.8, "highest_NQR_line_MHz": 14.4}, "O1": {"Vzz_1e21_V_per_m2": 5.02, "asymmetry": 0.08, "isotope": "17O", "quadrupole_coupling_size_MHz": 3.11, "highest_NQR_line_MHz": 0.931}, "O2": {"Vzz_1e21_V_per_m2": 4.83, "asymmetry": 0.84, "isotope": "17O", "quadrupole_coupling_size_MHz": 2.99, "highest_NQR_line_MHz": 0.812}, "O3": {"Vzz_1e21_V_per_m2": 11.0, "asymmetry": 0.27, "isotope": "17O", "quadrupole_coupling_size_MHz": 6.84, "highest_NQR_line_MHz": 2.02}, "O4": {"Vzz_1e21_V_per_m2": 9.33, "asymmetry": 0.22, "isotope": "17O", "quadrupole_coupling_size_MHz": 5.77, "highest_NQR_line_MHz": 1.72}, "O5": {"Vzz_1e21_V_per_m2": 6.54, "asymmetry": 0.05, "isotope": "17O", "quadrupole_coupling_size_MHz": 4.05, "highest_NQR_line_MHz": 1.21}, "O6": {"Vzz_1e21_V_per_m2": 6.36, "asymmetry": 0.07, "isotope": "17O", "quadrupole_coupling_size_MHz": 3.94, "highest_NQR_line_MHz": 1.18}, "O7": {"Vzz_1e21_V_per_m2": 4.58, "asymmetry": 0.96, "isotope": "17O", "quadrupole_coupling_size_MHz": 2.83, "highest_NQR_line_MHz": 0.754}, "O8": {"Vzz_1e21_V_per_m2": 9.15, "asymmetry": 0.26, "isotope": "17O", "quadrupole_coupling_size_MHz": 5.66, "highest_NQR_line_MHz": 1.68}, "O9": {"Vzz_1e21_V_per_m2": 11.1, "asymmetry": 0.24, "isotope": "17O", "quadrupole_coupling_size_MHz": 6.9, "highest_NQR_line_MHz": 2.05}, "O10": {"Vzz_1e21_V_per_m2": 4.8, "asymmetry": 0.12, "isotope": "17O", "quadrupole_coupling_size_MHz": 2.97, "highest_NQR_line_MHz": 0.889}}}, "structure": {"cell": {"a": 5.385, "b": 5.498, "c": 8.835, "alpha": 107.34, "beta": 107.31, "gamma": 91.47}, "sites": [["Sr", "1a", 0, 0, 0], ["Sr", "1a", 0.2212, 0.2404, 0.4423], ["Sr", "1a", 0.4985, 0.5211, -0.0005], ["Sr", "1a", 0.7234, 0.7201, 0.4436], ["Co", "1a", 0.1082, 0.6208, 0.2221], ["Co", "1a", 0.3961, 0.9349, 0.7247], ["Co", "1a", 0.6076, 0.1202, 0.2208], ["Co", "1a", 0.895, 0.3051, 0.7177], ["O", "1a", 0.2374, 0.7257, 0.5124], ["O", "1a", 0.2501, 0.2496, 0.7212], ["O", "1a", 0.3457, 0.3784, 0.2117], ["O", "1a", 0.369, 0.8794, 0.2308], ["O", "1a", 0.4618, 0.9567, 0.946], ["O", "1a", 0.7391, 0.2847, 0.4977], ["O", "1a", 0.7492, 0.9851, 0.7213], ["O", "1a", 0.8495, 0.3586, 0.2121], ["O", "1a", 0.8735, 0.8658, 0.2312], ["O", "1a", 0.9511, 0.5135, 0.9293]], "relaxed_in": "r²SCAN+U (U = 2.3 eV on Co)", "starting_structure": "a calculated one from the Materials Project"}, "ground_state": {"method": "r²SCAN+U", "program": "dft", "energy_above_hull_meV_per_atom": 17, "magnetic_order": "ferrimagnetic", "kind_of_order_is_decided_in_this_method": false}, "notes_on_the_results": {"notes": ["By Löwdin's projections, Co1's d orbitals hold 7.12 electrons, and dxy + dx²−y² − (dxz + dyz)/2 − dz² is −0.51, with z along the axis of Vzz; Co3's d orbitals hold 6.94 electrons, and dxy + dx²−y² − (dxz + dyz)/2 − dz² is +0.61, with z along the axis of Vzz; Co4's d orbitals hold 7.00 electrons, and dxy + dx²−y² − (dxz + dyz)/2 − dz² is +0.57, with z along the axis of Vzz. These counts move charge from anions to cations, so they compare only between sites with like neighbours, and to about 0.03 electron. A positive imbalance makes Vzz more positive, but uneven p orbitals, which aren't counted, often outweigh it.", "Where the asymmetry is near 1, Vzz's sign and axis say little.", "The remaining notes are on the crystal's structure and ground state.", "Another structure of this formula, one from the Materials Project in space group Pnma, lies 15 meV per atom below the crystal.", "The electrons with a U may settle in several states, and this is the lowest that a search found in this cell."]}, "run_times": {"this_property": ["r²SCAN+U single point with electric field gradients (18 atoms, 200 k-points, spin-polarised): 2.6 min on 16 vCPUs (Intel Xeon).", "r²SCAN+U single point (18 atoms, 200 k-points, spin-polarised): 3.5 min on 16 vCPUs (Intel Xeon).", "Together these used 97 vCPU-minutes."]}}